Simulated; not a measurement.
{"material": "amorphous SiO₂/largely crystalline HfO₂ with an oxide layer of 50% Al and 50% Ge", "family": "dipole layers between amorphous silica and largely crystalline hafnia", "design": {"dopant": "Ge", "codopant": "Al", "share": 50}, "added_cations_1e14_per_cm2": {"Al": 3.63, "Ge": 3.63}, "method": "Learned potentials made this structure. NEP89 quenched the two films, and PET-MAD relaxed them, and then, with every mass set to 25 u, melted the middle of the stack at 5000 K, held it at 3200 K for 4.5 ps, cooled it to 1400 K in 9 ps and then to 100 K, and relaxed it. r²SCAN at 500 eV (PAW, Γ point, dipole correction) then relaxed it for up to 12 steps, towards 0.12 eV/Å. Atoms tagged 0 stayed where the potentials put them, and those tagged 2 moved as one body. The undoped stacks' and crystalline oxides' values were calculated beforehand in the DFT code, with the same PAW files. A threshold shift is the vacuum step of a blank, which is the same stack with a layer of HfO₂, less this stack's.", "check_against_measurements": "This method missed its check: for six elements, differences between mean shifts were 0.32 V off, where 0.25 was allowed and predicting no change gives 0.44. That supports a large change's direction, and not its size. The other quantities are unchecked. Measured with Al alone, in other stacks: +40 mV for each 10¹⁴/cm² (Suarez-Segovia et al., IEEE Electron Device Letters), and +0.12 V for 0.56 nm of its oxide (Zheng et al., IEEE Transactions on Electron Devices, 2022). No measured shift was compared for Ge.", "limits": "There is no silicon channel, gate metal or fixed charge, and the layer was put at the interface by hand. The potentials have no explicit long-range electrostatics. PET-MAD's energies favour large dipoles more than r²SCAN's do, so it probably exaggerates differences between layers. The slab's free faces can set its gap. The melt's height is fixed by an assumed volume for each oxide, which the added thickness mostly repeats.", "note": "This is one small glass. Its step scatters from glass to glass by 0.6 to 1.2 V, depending on the layer, so only the mean of many is a prediction. A state's shares are as the DFT code divides it among the atoms, and another division would give other shares.", "zero_of_the_shifts": "The blank only adds HfO₂ to HfO₂, which should shift nothing, yet its vacuum step lies 0.26 ± 0.05 V from that of the stack with no layer, for an unknown cause. So the zero of these shifts is unsure by about that much, and those from the blank were mostly more negative than the measured ones.", "threshold_shift_of_all_cells_V": {"mean": 0.237, "standard_error": 0.084, "cells": 124, "mean_from_the_stack_with_no_layer": 0.502}, "r2SCAN": {"vacuum_step_hafnia_less_silica_eV": -1.527, "slab_gap_eV": 4.053, "highest_filled_state_shares": {"Si": 0.0, "O": 0.94, "Hf": 0.04, "Al": 0.02, "Ge": 0.0}, "lowest_empty_state_shares": {"Si": 0.05, "O": 0.54, "Hf": 0.18, "Al": 0.02, "Ge": 0.22}, "threshold_shift_V": 0.131, "largest_force_left_eV_per_angstrom": 0.065, "dopants": {"Al": {"effective_coordination_number": 4.12, "oxygen_bond_angstrom": 1.78, "share_of_its_oxygens_on_Si": 0.13, "share_of_its_oxygens_on_Hf": 0.73}, "Ge": {"effective_coordination_number": 3.97, "oxygen_bond_angstrom": 1.754, "share_of_its_oxygens_on_Si": 0.44, "share_of_its_oxygens_on_Hf": 0.44}}, "Si_O_Si_bridges": 43, "oxygens_on_one_Si": 10, "O_O_bonds": 0}, "structure_from_the_learned_potentials": {"cell_angstrom": [10.5, 10.5, 29.0], "elements": "Si O O Si O O O O O O O O O O Si O O O O Si O Si O Si O O O Si O O Si O Si Si O O O O O Si O O Si Si Si Si Si O O O O O O Si Si O O O Si Si Si Si O O O O O O Si Si O O O O Hf O O Hf Hf O O Hf O O O O O Hf Hf O O Hf Hf O O Hf O O O O O Hf O O O Hf Hf Hf O O Hf O O O Hf O O O O O O O O Hf O Hf Hf Hf Hf O O O O O O O O Hf Hf Hf Hf O O O Al Ge Ge O O Ge Al O O O Al O O O O O Al O O O Ge O", "tags": "1001111100110100100000001010110110011001000101000001100100111100111110012212212222211111122211212111212122211212122211221122112121112212122211111111111111111111111111", "positions_angstrom": [[5.389, 4.886, 9.907], [6.033, 1.217, 6.408], [3.886, 8.082, 8.724], [3.014, 3.192, 11.095], [9.932, 10.041, 13.814], [8.461, 7.864, 13.994], [10.375, 10.472, 9.941], [6.676, 4.017, 10.4], [4.447, 2.524, 8.135], [1.002, 2.716, 5.371], [3.722, 2.938, 12.507], [7.378, 1.55, 10.909], [8.086, 0.843, 8.094], [1.305, 8.064, 9.807], [3.244, 1.565, 8.664], [6.092, 9.52, 7.94], [1.444, 3.592, 11.377], [9.304, 9.105, 8.143], [6.905, 5.936, 6.137], [1.547, 9.244, 5.975], [5.449, 5.414, 8.387], [9.769, 4.477, 8.604], [0.288, 3.91, 7.504], [2.596, 6.413, 6.098], [3.891, 2.148, 15.194], [10.462, 9.365, 5.696], [7.932, 9.644, 10.066], [6.982, 0.121, 7.11], [1.103, 6.508, 16.287], [3.982, 4.135, 10.183], [2.14, 1.703, 5.986], [9.138, 3.574, 11.624], [4.472, 6.73, 11.962], [4.805, 9.402, 8.911], [7.857, 9.764, 6.042], [8.845, 3.213, 9.155], [1.624, 9.638, 11.817], [8.753, 5.523, 7.914], [1.642, 5.239, 5.5], [0.349, 10.308, 15.123], [5.622, 3.816, 6.235], [9.032, 7.354, 6.079], [8.516, 5.862, 6.35], [6.948, 10.422, 11.038], [4.952, 2.414, 6.584], [8.888, 9.07, 12.997], [9.152, 8.893, 6.508], [4.192, 6.049, 6.078], [2.104, 0.169, 5.434], [2.278, 7.878, 5.393], [9.487, 4.816, 5.489], [2.862, 1.851, 10.189], [9.784, 8.545, 11.701], [5.515, 5.344, 6.751], [2.284, 7.912, 8.475], [5.478, 9.946, 10.414], [2.138, 6.531, 7.653], [2.01, 1.713, 7.622], [8.972, 10.324, 9.081], [0.488, 9.158, 10.76], [0.039, 4.405, 11.368], [7.977, 3.047, 10.536], [3.814, 0.082, 8.502], [1.738, 9.137, 7.578], [10.456, 5.126, 9.91], [7.512, 9.874, 12.5], [5.392, 6.283, 10.737], [3.854, 8.213, 11.76], [2.752, 8.915, 12.707], [0.465, 4.179, 5.914], [3.65, 2.209, 5.636], [5.259, 6.611, 13.323], [7.257, 10.171, 23.562], [2.009, 3.16, 23.58], [7.245, 8.423, 19.503], [2.01, 10.165, 23.568], [4.453, 6.657, 23.629], [2.021, 8.447, 19.508], [5.882, 3.16, 22.088], [9.697, 3.164, 23.626], [7.257, 3.168, 23.556], [0.637, 10.166, 22.096], [9.698, 6.667, 23.62], [0.863, 6.689, 19.968], [2.1, 7.604, 13.612], [8.509, 9.94, 19.189], [3.452, 3.286, 19.953], [5.139, 3.154, 16.899], [7.15, 5.012, 19.42], [2.009, 6.667, 23.578], [4.453, 3.155, 23.624], [0.639, 3.167, 22.105], [2.317, 4.793, 19.543], [0.668, 4.828, 18.214], [10.022, 4.915, 21.81], [4.768, 10.36, 18.0], [2.046, 8.413, 21.616], [0.85, 3.164, 19.993], [3.372, 10.131, 19.461], [3.029, 8.219, 17.702], [7.294, 8.415, 21.611], [10.016, 6.628, 18.276], [10.02, 8.416, 21.804], [0.91, 10.211, 20.005], [2.048, 4.918, 21.623], [8.552, 8.416, 23.193], [3.301, 1.408, 23.201], [7.354, 1.309, 19.427], [3.39, 6.536, 19.445], [7.295, 4.923, 21.607], [2.52, 1.564, 19.522], [4.452, 10.158, 23.626], [8.528, 6.817, 19.592], [9.698, 10.166, 23.619], [8.548, 1.415, 23.19], [7.292, 1.416, 21.604], [4.882, 4.397, 15.094], [6.558, 3.148, 19.894], [10.021, 1.418, 21.806], [4.766, 1.408, 21.805], [1.112, 1.567, 18.066], [5.583, 4.924, 18.001], [4.771, 4.912, 21.813], [3.301, 8.407, 23.202], [8.63, 4.749, 18.093], [4.711, 6.79, 17.983], [8.549, 4.915, 23.193], [10.222, 0.014, 18.303], [5.883, 10.161, 22.094], [3.005, 4.283, 17.313], [7.019, 3.24, 16.365], [8.842, 7.585, 16.934], [2.045, 1.42, 21.616], [4.769, 8.409, 21.811], [9.893, 0.036, 16.369], [7.259, 6.666, 23.572], [3.462, 10.044, 13.596], [0.64, 6.666, 22.101], [5.888, 6.662, 22.099], [3.304, 4.908, 23.206], [1.381, 4.52, 16.267], [6.007, 6.68, 19.882], [5.816, 8.469, 18.021], [3.153, 5.724, 11.989], [8.552, 4.034, 16.414], [3.15, 0.54, 15.018], [8.195, 6.914, 15.46], [9.149, 1.88, 18.754], [1.446, 1.024, 14.896], [2.323, 7.781, 16.139], [3.729, 3.531, 14.099], [2.229, 4.642, 14.325], [6.506, 6.696, 15.876], [0.439, 8.514, 18.219], [5.19, 6.119, 14.937], [6.311, 1.151, 17.759], [6.089, 10.178, 19.98], [8.922, 5.33, 15.291], [1.466, 9.142, 15.504], [10.223, 3.311, 16.528], [10.468, 3.012, 18.385], [3.858, 6.852, 15.901], [4.018, 10.108, 16.178], [3.934, 1.73, 17.983], [1.841, 5.921, 13.098], [0.248, 5.568, 12.521]]}, "structure_after_r2SCAN": {"cell_angstrom": [10.5, 10.5, 29.0], "elements": "Si O O Si O O O O O O O O O O Si O O O O Si O Si O Si O O O Si O O Si O Si Si O O O O O Si O O Si Si Si Si Si O O O O O O Si Si O O O Si Si Si Si O O O O O O Si Si O O O O Hf O O Hf Hf O O Hf O O O O O Hf Hf O O Hf Hf O O Hf O O O O O Hf O O O Hf Hf Hf O O Hf O O O Hf O O O O O O O O Hf O Hf Hf Hf Hf O O O O O O O O Hf Hf Hf Hf O O O Al Ge Ge O O Ge Al O O O Al O O O O O Al O O O Ge O", "tags": "1001111100110100100000001010110110011001000101000001100100111100111110012212212222211111122211212111212122211212122211221122112121112212122211111111111111111111111111", "positions_angstrom": [[5.324, 4.938, 9.925], [6.033, 1.217, 6.408], [3.886, 8.082, 8.724], [2.94, 3.244, 11.1], [9.746, 10.208, 13.785], [8.356, 7.945, 13.884], [10.361, 10.531, 9.9], [6.619, 4.076, 10.409], [4.447, 2.524, 8.135], [1.002, 2.716, 5.371], [3.594, 3.081, 12.557], [7.302, 1.602, 10.85], [8.086, 0.843, 8.094], [1.306, 8.109, 9.815], [3.244, 1.565, 8.664], [6.092, 9.52, 7.94], [1.358, 3.609, 11.36], [9.304, 9.105, 8.143], [6.905, 5.936, 6.137], [1.547, 9.244, 5.975], [5.449, 5.414, 8.387], [9.769, 4.477, 8.604], [0.288, 3.91, 7.504], [2.596, 6.413, 6.098], [3.658, 2.352, 15.224], [10.462, 9.365, 5.696], [7.913, 9.686, 10.057], [6.982, 0.121, 7.11], [0.839, 6.752, 16.249], [3.908, 4.196, 10.19], [2.14, 1.703, 5.986], [9.066, 3.614, 11.612], [4.328, 6.812, 11.967], [4.805, 9.402, 8.911], [7.857, 9.764, 6.042], [8.81, 3.238, 9.147], [1.583, 9.788, 11.772], [8.753, 5.523, 7.914], [1.642, 5.239, 5.5], [0.128, 10.531, 15.096], [5.622, 3.816, 6.235], [9.032, 7.354, 6.079], [8.516, 5.862, 6.35], [6.902, 10.478, 10.994], [4.952, 2.414, 6.584], [8.805, 9.177, 12.939], [9.152, 8.893, 6.508], [4.192, 6.049, 6.078], [2.104, 0.169, 5.434], [2.278, 7.878, 5.393], [9.487, 4.816, 5.489], [2.865, 1.888, 10.191], [9.764, 8.649, 11.691], [5.515, 5.344, 6.751], [2.284, 7.912, 8.475], [5.448, 9.956, 10.4], [2.138, 6.531, 7.653], [2.01, 1.713, 7.622], [8.964, 10.334, 9.066], [0.472, 9.23, 10.734], [-0.033, 4.442, 11.36], [7.917, 3.097, 10.514], [3.814, 0.082, 8.502], [1.738, 9.137, 7.578], [10.431, 5.154, 9.898], [7.422, 9.958, 12.46], [5.284, 6.329, 10.774], [3.765, 8.322, 11.772], [2.662, 9.05, 12.704], [0.465, 4.179, 5.914], [3.65, 2.209, 5.636], [5.042, 6.7, 13.368], [6.799, 10.534, 23.62], [1.551, 3.523, 23.637], [6.804, 8.789, 19.575], [1.551, 10.528, 23.625], [3.994, 7.02, 23.686], [1.577, 8.78, 19.562], [5.423, 3.524, 22.146], [9.238, 3.527, 23.683], [6.798, 3.531, 23.613], [0.178, 10.529, 22.153], [9.24, 7.031, 23.677], [0.409, 7.029, 20.023], [1.935, 7.765, 13.572], [8.054, 10.274, 19.139], [2.995, 3.62, 20.033], [4.772, 3.44, 16.977], [6.736, 5.36, 19.444], [1.551, 7.031, 23.636], [3.994, 3.518, 23.681], [0.18, 3.53, 22.162], [1.871, 5.128, 19.608], [0.277, 5.169, 18.218], [9.563, 5.278, 21.868], [4.354, 10.691, 18.085], [1.587, 8.776, 21.673], [0.387, 3.536, 20.05], [2.926, 10.441, 19.516], [2.614, 8.475, 17.77], [6.835, 8.778, 21.668], [9.612, 6.947, 18.287], [9.562, 8.78, 21.862], [0.447, 10.559, 20.05], [1.59, 5.281, 21.68], [8.093, 8.779, 23.25], [2.843, 1.771, 23.258], [6.937, 1.663, 19.473], [2.952, 6.861, 19.56], [6.837, 5.286, 21.664], [2.088, 1.887, 19.59], [3.994, 10.521, 23.684], [8.073, 7.194, 19.54], [9.24, 10.529, 23.676], [8.09, 1.778, 23.247], [6.834, 1.779, 21.662], [4.551, 4.655, 15.188], [6.144, 3.503, 19.931], [9.562, 1.782, 21.863], [4.307, 1.772, 21.862], [0.7, 1.905, 18.141], [5.197, 5.278, 18.036], [4.312, 5.275, 21.871], [2.843, 8.77, 23.259], [8.24, 5.063, 18.142], [4.292, 7.117, 18.118], [8.09, 5.278, 23.25], [9.812, 0.343, 18.3], [5.424, 10.524, 22.151], [2.612, 4.565, 17.368], [6.653, 3.541, 16.47], [8.648, 7.858, 16.809], [1.587, 1.783, 21.674], [4.31, 8.772, 21.868], [9.679, 0.329, 16.338], [6.8, 7.03, 23.63], [3.334, 10.175, 13.638], [0.181, 7.029, 22.159], [5.429, 7.025, 22.156], [2.846, 5.272, 23.264], [1.021, 4.772, 16.284], [5.573, 7.024, 19.95], [5.405, 8.794, 18.089], [2.985, 5.836, 11.974], [8.197, 4.295, 16.465], [2.931, 0.743, 14.988], [7.978, 7.121, 15.387], [8.731, 2.209, 18.798], [1.236, 1.225, 14.813], [2.046, 8.022, 16.157], [3.498, 3.735, 14.132], [1.978, 4.818, 14.35], [6.304, 6.975, 15.841], [0.033, 8.848, 18.265], [4.932, 6.365, 15.024], [5.877, 1.511, 17.82], [5.649, 10.548, 20.032], [8.657, 5.516, 15.301], [1.201, 9.34, 15.457], [9.854, 3.572, 16.596], [10.052, 3.346, 18.435], [3.622, 7.166, 15.976], [3.65, 10.353, 16.268], [3.508, 2.041, 18.068], [1.679, 6.078, 13.084], [0.121, 5.637, 12.478]]}, "run_times": ["melt and quench of 2 cells with the learned potential PET-MAD, 64 runs (166 atoms): 2,075 to 5,449 s each on 4 vCPUs (AMD EPYC, Intel Xeon).", "r²SCAN relaxation, 128 runs (166 atoms): 101 to 726 s each on 16 vCPUs (AMD EPYC, Intel Xeon).", "HSE06 single point, 4 runs (166 atoms): 355 to 490 s each on 16 vCPUs (AMD EPYC)."]}